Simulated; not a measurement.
{"material": "amorphous SiO₂/largely crystalline HfO₂ with an oxide layer of 50% Be and 50% Zr", "family": "dipole layers between amorphous silica and largely crystalline hafnia", "design": {"dopant": "Zr", "codopant": "Be", "share": 50}, "added_cations_1e14_per_cm2": {"Be": 3.63, "Zr": 3.63}, "method": "Learned potentials made this structure. NEP89 quenched the two films, and PET-MAD relaxed them, and then, with every mass set to 25 u, melted the middle of the stack at 5000 K, held it at 3200 K for 4.5 ps, cooled it to 1400 K in 9 ps and then to 100 K, and relaxed it. r²SCAN at 500 eV (PAW, Γ point, dipole correction) then relaxed it for up to 12 steps, towards 0.12 eV/Å. Atoms tagged 0 stayed where the potentials put them, and those tagged 2 moved as one body. The undoped stacks' and crystalline oxides' values were calculated beforehand in the DFT code, with the same PAW files. A threshold shift is the vacuum step of a blank, which is the same stack with a layer of HfO₂, less this stack's.", "check_against_measurements": "This method missed its check: for six elements, differences between mean shifts were 0.32 V off, where 0.25 was allowed and predicting no change gives 0.44. That supports a large change's direction, and not its size. The other quantities are unchecked. No measured shift was compared for Be. No measured shift was compared for Zr.", "limits": "There is no silicon channel, gate metal or fixed charge, and the layer was put at the interface by hand. The potentials have no explicit long-range electrostatics. PET-MAD's energies favour large dipoles more than r²SCAN's do, so it probably exaggerates differences between layers. The slab's free faces can set its gap. The melt's height is fixed by an assumed volume for each oxide, which the added thickness mostly repeats.", "note": "This is one small glass. Its step scatters from glass to glass by 0.6 to 1.2 V, depending on the layer, so only the mean of many is a prediction. A state's shares are as the DFT code divides it among the atoms, and another division would give other shares.", "zero_of_the_shifts": "The blank only adds HfO₂ to HfO₂, which should shift nothing, yet its vacuum step lies 0.26 ± 0.05 V from that of the stack with no layer, for an unknown cause. So the zero of these shifts is unsure by about that much, and those from the blank were mostly more negative than the measured ones.", "threshold_shift_of_all_cells_V": {"mean": 0.034, "standard_error": 0.067, "cells": 128, "mean_from_the_stack_with_no_layer": 0.299}, "r2SCAN": {"vacuum_step_hafnia_less_silica_eV": -1.749, "slab_gap_eV": 3.988, "highest_filled_state_shares": {"O": 0.94, "Si": 0.0, "Hf": 0.04, "Be": 0.01, "Zr": 0.0}, "lowest_empty_state_shares": {"O": 0.39, "Si": 0.0, "Hf": 0.61, "Be": 0.0, "Zr": 0.0}, "threshold_shift_V": 0.865, "largest_force_left_eV_per_angstrom": 1.128, "dopants": {"Be": {"effective_coordination_number": 3.38, "oxygen_bond_angstrom": 1.588, "share_of_its_oxygens_on_Si": 0.33, "share_of_its_oxygens_on_Hf": 0.5}, "Zr": {"effective_coordination_number": 4.61, "oxygen_bond_angstrom": 2.049, "share_of_its_oxygens_on_Si": 0.42, "share_of_its_oxygens_on_Hf": 0.53}}, "Si_O_Si_bridges": 43, "oxygens_on_one_Si": 10, "O_O_bonds": 0}, "structure_from_the_learned_potentials": {"cell_angstrom": [10.5, 10.5, 28.0], "elements": "O Si O O O O Si O O O Si O O Si O O Si Si Si O O Si O O O Si Si O Si O O O Si O O Si Si O O Si O Si O Si O O O O Si Si O O Si O O Si O O Si O O O O O O O Si O O O Si O O O Hf O O O O O Hf O O Hf O O Hf O O O Hf O O O Hf O O O Hf O Hf O O O O O O O O O O O Hf O O Hf Hf Hf O O Hf O O Hf Hf Hf Hf Hf Hf Hf O O O Hf Hf Hf O O O O O O Hf O O Be O O O Be Zr Zr Be O Zr O O O O O Zr Be O O", "tags": "01001000101100110111010010110011010010011000100000010010000101110110111111221222111211221221211221211122211212222211212222212122211111112111121211111111111111111111", "positions_angstrom": [[7.891, 5.193, 6.172], [9.296, 1.898, 10.412], [6.822, 0.282, 7.902], [1.609, 0.13, 7.852], [1.857, 1.982, 10.032], [0.536, 1.276, 5.731], [8.693, 3.921, 6.836], [8.406, 7.182, 7.873], [4.544, 0.873, 12.474], [0.491, 7.145, 7.766], [8.895, 4.674, 9.93], [7.851, 1.833, 9.696], [2.058, 3.404, 5.222], [9.74, 7.282, 8.812], [9.679, 6.084, 9.93], [7.075, 8.76, 9.652], [4.563, 2.6, 8.111], [4.812, 10.125, 11.475], [10.376, 0.573, 12.893], [7.404, 4.827, 10.474], [5.439, 8.671, 7.605], [10.081, 8.455, 11.456], [3.94, 5.146, 5.083], [1.858, 6.798, 5.493], [2.444, 4.683, 9.175], [4.308, 0.776, 5.782], [5.97, 5.439, 10.848], [10.191, 1.275, 9.186], [6.03, 9.64, 8.756], [7.02, 7.79, 5.699], [5.227, 9.651, 14.431], [2.538, 3.863, 11.61], [7.302, 1.797, 8.168], [10.098, 8.516, 9.814], [4.41, 7.724, 5.338], [0.564, 7.515, 6.169], [7.05, 8.336, 11.228], [9.622, 7.086, 5.541], [4.414, 2.258, 5.033], [2.688, 3.369, 10.105], [8.533, 8.243, 11.867], [1.221, 1.483, 8.655], [6.127, 2.892, 8.208], [3.434, 6.524, 5.819], [5.407, 4.494, 12.064], [3.928, 3.719, 7.156], [5.436, 10.142, 5.425], [4.317, 1.161, 7.374], [8.194, 6.815, 6.293], [3.628, 3.622, 5.567], [8.135, 2.38, 6.884], [6.223, 9.485, 11.967], [0.884, 2.815, 6.151], [3.536, 6.479, 7.429], [0.521, 7.287, 12.168], [1.424, 10.497, 6.23], [8.848, 4.271, 8.397], [2.868, 0.084, 5.494], [5.616, 8.594, 5.988], [0.342, 9.754, 12.038], [0.703, 9.109, 5.912], [6.248, 6.941, 11.398], [1.012, 1.707, 12.933], [4.99, 10.311, 9.84], [10.112, 3.799, 6.063], [4.118, 2.765, 9.637], [3.448, 5.967, 8.995], [1.507, 2.741, 7.668], [4.937, 5.533, 9.587], [3.575, 9.133, 11.736], [4.775, 0.691, 14.104], [2.882, 7.054, 10.053], [9.964, 7.062, 19.03], [3.537, 5.426, 15.462], [10.132, 0.753, 21.437], [8.384, 10.136, 21.15], [1.419, 0.79, 17.196], [6.632, 9.814, 22.962], [8.383, 7.413, 20.958], [8.38, 2.163, 20.951], [0.22, 4.215, 16.959], [8.911, 9.071, 17.342], [6.714, 1.093, 19.344], [4.881, 8.667, 22.539], [7.176, 3.472, 18.48], [6.307, 8.979, 19.119], [1.381, 8.669, 22.543], [1.38, 4.89, 21.153], [4.315, 9.181, 16.968], [4.881, 10.138, 21.148], [8.381, 3.414, 22.537], [10.185, 3.254, 18.637], [8.382, 4.888, 21.151], [6.741, 6.244, 19.334], [3.299, 5.239, 17.459], [3.132, 2.122, 22.906], [3.136, 7.373, 22.915], [8.971, 5.107, 16.816], [6.631, 6.002, 21.442], [3.333, 1.349, 19.065], [7.954, 7.984, 18.906], [6.155, 4.02, 15.884], [4.879, 4.889, 21.152], [6.628, 7.374, 22.91], [6.63, 2.122, 22.905], [1.177, 6.021, 17.195], [0.79, 8.587, 17.052], [4.878, 7.414, 20.955], [7.628, 7.071, 17.131], [4.879, 2.163, 20.951], [10.128, 2.121, 22.91], [1.381, 10.138, 21.15], [3.131, 0.753, 21.436], [1.378, 7.416, 20.96], [8.912, 1.346, 16.947], [8.505, 1.962, 18.757], [8.383, 8.666, 22.541], [4.609, 8.0, 15.268], [3.13, 9.815, 22.963], [1.378, 2.166, 20.953], [4.88, 3.414, 22.537], [10.133, 9.813, 22.966], [10.129, 7.371, 22.919], [1.395, 7.649, 18.73], [10.131, 6.004, 21.445], [3.443, 0.437, 16.986], [1.38, 3.416, 22.539], [6.633, 0.751, 21.435], [3.13, 6.004, 21.444], [6.778, 5.252, 17.516], [9.99, 0.113, 14.407], [2.874, 8.985, 19.054], [5.867, 6.632, 14.559], [1.328, 1.982, 18.852], [4.623, 8.034, 18.823], [5.282, 2.458, 18.899], [6.63, 4.562, 22.964], [3.039, 6.358, 19.185], [3.676, 3.548, 13.751], [4.836, 4.304, 18.268], [9.226, 1.159, 11.847], [10.13, 4.561, 22.967], [9.674, 7.166, 16.611], [3.129, 4.562, 22.966], [3.6, 5.924, 12.823], [3.797, 4.395, 12.316], [0.697, 3.181, 15.396], [5.05, 1.731, 17.05], [9.905, 7.18, 14.727], [2.686, 6.116, 14.286], [10.14, 10.403, 16.408], [2.652, 7.474, 11.981], [0.26, 6.604, 13.637], [5.846, 1.817, 14.529], [5.251, 4.821, 14.261], [10.183, 0.804, 19.365], [3.412, 0.843, 15.051], [9.672, 3.481, 10.715], [2.128, 3.593, 17.844], [1.273, 5.443, 13.862], [1.692, 3.38, 13.703], [5.817, 2.46, 15.864], [4.889, 6.722, 17.25], [2.886, 7.719, 14.303]]}, "structure_after_r2SCAN": {"cell_angstrom": [10.5, 10.5, 28.0], "elements": "O Si O O O O Si O O O Si O O Si O O Si Si Si O O Si O O O Si Si O Si O O O Si O O Si Si O O Si O Si O Si O O O O Si Si O O Si O O Si O O Si O O O O O O O Si O O O Si O O O Hf O O O O O Hf O O Hf O O Hf O O O Hf O O O Hf O O O Hf O Hf O O O O O O O O O O O Hf O O Hf Hf Hf O O Hf O O Hf Hf Hf Hf Hf Hf Hf O O O Hf Hf Hf O O O O O O Hf O O Be O O O Be Zr Zr Be O Zr O O O O O Zr Be O O", "tags": "01001000101100110111010010110011010010011000100000010010000101110110111111221222111211221221211221211122211212222211212222212122211111112111121211111111111111111111", "positions_angstrom": [[7.891, 5.193, 6.172], [9.307, 1.919, 10.359], [6.822, 0.282, 7.902], [1.609, 0.13, 7.852], [1.845, 1.992, 10.038], [0.536, 1.276, 5.731], [8.693, 3.921, 6.836], [8.406, 7.182, 7.873], [4.598, 1.261, 12.252], [0.491, 7.145, 7.766], [8.872, 4.695, 9.922], [7.843, 1.834, 9.7], [2.058, 3.404, 5.222], [9.74, 7.282, 8.812], [9.685, 6.082, 9.916], [7.094, 8.802, 9.653], [4.563, 2.6, 8.111], [4.844, 10.387, 11.41], [10.514, 0.555, 12.772], [7.385, 4.916, 10.46], [5.439, 8.671, 7.605], [10.036, 8.375, 11.472], [3.94, 5.146, 5.083], [1.858, 6.798, 5.493], [2.488, 4.74, 9.347], [4.308, 0.776, 5.782], [5.958, 5.585, 10.764], [10.177, 1.311, 9.12], [6.03, 9.64, 8.756], [7.02, 7.79, 5.699], [5.043, 10.148, 14.184], [2.596, 3.731, 11.754], [7.302, 1.797, 8.168], [10.06, 8.513, 9.834], [4.41, 7.724, 5.338], [0.564, 7.515, 6.169], [7.019, 8.461, 11.239], [9.622, 7.086, 5.541], [4.414, 2.258, 5.033], [2.714, 3.357, 10.193], [8.491, 8.299, 11.902], [1.221, 1.483, 8.655], [6.127, 2.892, 8.208], [3.434, 6.524, 5.819], [5.312, 4.738, 11.996], [3.928, 3.719, 7.156], [5.436, 10.142, 5.425], [4.317, 1.161, 7.374], [8.194, 6.815, 6.293], [3.628, 3.622, 5.567], [8.135, 2.38, 6.884], [6.222, 9.667, 11.924], [0.884, 2.815, 6.151], [3.536, 6.479, 7.429], [0.488, 7.154, 12.064], [1.424, 10.497, 6.23], [8.848, 4.271, 8.397], [2.868, 0.084, 5.494], [5.616, 8.594, 5.988], [0.415, 9.614, 12.068], [0.703, 9.109, 5.912], [6.212, 7.069, 11.369], [1.265, 1.558, 12.786], [5.024, 10.417, 9.773], [10.112, 3.799, 6.063], [4.119, 2.772, 9.641], [3.445, 6.041, 9.003], [1.507, 2.741, 7.668], [4.976, 5.651, 9.486], [3.57, 9.46, 11.653], [4.76, 1.211, 13.904], [2.921, 7.227, 9.965], [10.15, 7.946, 18.775], [3.756, 6.156, 15.257], [10.272, 1.82, 21.107], [8.525, 11.204, 20.82], [1.554, 1.525, 17.062], [6.773, 10.882, 22.632], [8.524, 8.48, 20.628], [8.52, 3.231, 20.62], [0.416, 4.962, 16.169], [9.076, 9.908, 17.093], [6.882, 2.068, 19.041], [5.022, 9.735, 22.209], [7.268, 4.466, 18.236], [6.449, 9.919, 18.62], [1.521, 9.736, 22.212], [1.521, 5.958, 20.822], [4.328, 9.754, 16.581], [5.022, 11.205, 20.817], [8.521, 4.482, 22.206], [10.379, 4.172, 18.031], [8.522, 5.956, 20.82], [6.758, 7.246, 18.984], [3.349, 6.05, 17.204], [3.273, 3.189, 22.576], [3.276, 8.441, 22.585], [9.178, 5.832, 16.355], [6.772, 7.069, 21.111], [3.438, 2.254, 18.832], [8.104, 8.893, 18.559], [6.293, 4.569, 15.656], [5.02, 5.957, 20.821], [6.769, 8.441, 22.58], [6.771, 3.19, 22.574], [1.323, 6.841, 16.925], [0.937, 9.432, 16.733], [5.018, 8.482, 20.625], [7.873, 7.83, 16.842], [5.02, 3.231, 20.62], [10.268, 3.188, 22.579], [1.521, 11.206, 20.82], [3.271, 1.82, 21.105], [1.518, 8.484, 20.63], [8.805, 2.129, 16.683], [8.654, 3.006, 18.402], [8.523, 9.734, 22.211], [4.521, 8.446, 14.977], [3.27, 10.882, 22.632], [1.518, 3.233, 20.622], [5.02, 4.482, 22.206], [10.274, 10.881, 22.636], [10.269, 8.439, 22.588], [1.549, 8.562, 18.415], [10.271, 7.072, 21.114], [3.498, 1.018, 16.93], [1.52, 4.484, 22.208], [6.774, 1.819, 21.104], [3.27, 7.072, 21.113], [6.849, 6.113, 17.166], [9.996, 0.369, 14.288], [3.101, 9.973, 18.636], [5.938, 7.213, 14.278], [1.442, 2.952, 18.495], [4.859, 8.834, 18.444], [5.374, 3.291, 18.56], [6.771, 5.63, 22.634], [3.2, 7.308, 18.867], [3.816, 4.017, 13.887], [4.873, 5.127, 18.019], [9.368, 1.112, 11.745], [10.271, 5.629, 22.636], [9.888, 7.94, 16.333], [3.27, 5.63, 22.636], [3.346, 6.16, 12.633], [3.708, 4.635, 12.36], [0.499, 3.164, 15.193], [5.095, 2.346, 16.818], [10.1, 7.64, 14.473], [2.669, 6.412, 14.111], [10.208, 11.317, 16.208], [2.554, 7.84, 11.836], [0.367, 6.725, 13.606], [5.895, 2.257, 14.326], [5.379, 5.359, 14.061], [10.289, 1.836, 19.047], [3.338, 1.552, 14.818], [9.624, 3.494, 10.715], [2.279, 4.332, 17.177], [1.25, 5.535, 14.27], [2.025, 3.03, 13.855], [5.919, 2.982, 15.622], [5.098, 7.433, 16.918], [2.758, 8.068, 14.012]]}, "run_times": ["melt and quench of 2 cells with the learned potential PET-MAD, 64 runs (164 atoms): 2,131 to 5,766 s each on 4 vCPUs (AMD EPYC, Intel Xeon).", "r²SCAN relaxation, 128 runs (164 atoms): 101 to 643 s each on 16 vCPUs (AMD EPYC, Intel Xeon).", "HSE06 single point, 4 runs (164 atoms): 531 to 794 s each on 16 vCPUs (AMD EPYC, Intel Xeon)."]}